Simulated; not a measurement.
{"formula": "Hf3RhAu2Al3", "space_group": "P-62m", "property": "orbital make-up of the electronic states", "method": {"name": "r²SCAN, with Löwdin's projections of the states", "program": "our DFT code", "known_error": "In our tests on 61 crystals, our DFT code and VASP agreed within 0.05 eV on a centre and 1 point on a share nine times in ten, but another choice of orbitals often changes a share by 10 to 60% of itself, and typically moves a centre by 0.1 eV, or by 0.3 for an early metal's d and 0.7 for a metal's p."}, "notes": ["Our DFT code projects the states on free atoms' orbitals, made orthogonal by Löwdin's method, and our own script averages over energy, so counts and shares are approximate.", "A shell's centre is the mean energy of the middle 80% of its filled states, over all its element's atoms, and its marks are the means around their 10% and 90% points. Its count includes its share of the bonds, so a formally empty shell has one too.", "Energies are from the Fermi level, and states are counted down to −12 eV, or −17 for Hf 5d and Al 3p. A shell may have gaps between its marks, so its centre is a mean and needn't be a level. Weight in a distant band can pull a mark far out, and the centre too.", "Densities of states are of both spins, and are converged to about 5%, except beside narrow peaks and in dips. Those at the Fermi level are averaged over about 0.1 eV, so beside a steep edge they take in its tail.", "The rest of the states lies in shells that aren't named, such as most elements' outer s, or in no orbital, as between the atoms. Most metals' empty p shells aren't projected on, so their neighbours' counts and shares take in part of that weight.", "These states are calculated without spin–orbit coupling, which would split Au 5d and Hf 5d."], "structure": {"cell": {"a": 6.694, "c": 4.101}, "sites": [["Hf", "3f", 0.4109, 0, 0], ["Rh", "1a", 0, 0, 0], ["Au", "2d", "1/3", "2/3", 0.5], ["Al", "3g", 0.7602, 0, 0.5]], "relaxed_in": "r²SCAN", "starting_structure": "a calculated one from the Open Quantum Materials Database"}, "values": {"filled_shells": {"Hf 5d": {"electrons_per_atom": 3.0, "centre_eV": -2.39, "lower_mark_eV": -6.3, "upper_mark_eV": -0.3}, "Rh 4d": {"electrons_per_atom": 8.4, "centre_eV": -3.16, "lower_mark_eV": -4.5, "upper_mark_eV": -1.5}, "Au 5d": {"electrons_per_atom": 9.4, "centre_eV": -5.84, "lower_mark_eV": -6.6, "upper_mark_eV": -4.5}, "Al 3p": {"electrons_per_atom": 2.5, "centre_eV": -3.29, "lower_mark_eV": -7.1, "upper_mark_eV": -0.5}}, "states_at_the_fermi_level_per_eV_per_atom": 0.4, "mean_states_per_eV_per_atom_in_ranges_from_the_fermi_level": {"−1.5 to 0 eV": 0.68, "−0.3 to 0 eV": 0.54, "0 to 0.3 eV": 0.36, "0 to 1.5 eV": 0.44}, "shares_at_the_fermi_level_percent": {"Hf 5d": 55, "Al 3p": 22, "Rh 4d": 8, "Au 5d": 6, "the rest": 10}, "states_at_the_fermi_level_per_eV_per_atom_of_its_element": {"Hf 5d": 0.65, "Rh 4d": 0.28, "Au 5d": 0.11, "Al 3p": 0.26}}, "ground_state": {"method": "r²SCAN", "program": "our DFT code", "energy_above_hull_meV_per_atom": 0, "magnetic_order": "none"}, "notes_on_the_results": {"notes": ["Within 1.5 eV of the Fermi level the density of states, per eV and atom and averaged over about 0.1 eV, is highest (0.89) at +1.35 eV. Within 1.5 eV of the Fermi level it is lowest (0.25) at +0.45 eV."]}, "run_times": {"this_property": ["Our DFT code, r²SCAN single point with density of states (9 atoms, 324 k-points, 2,304-point k-mesh for the density of states): 24 s on 16 vCPUs (AMD EPYC)."]}}